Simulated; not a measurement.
{"series": "Adatoms on one layer of pseudomorphic Rh on Ru(0001)", "what_changes": "the adatom", "about": "These values are gathered from the members' own records, and the series may have further members that aren't given here. A pair of members is compared in the methods that have both. The methods disagree on it if two put it in opposite orders, each by more than any stated margin, and it's otherwise too close to tell if one is within that margin. Signs are counted likewise. A percentage is null where the mean size is within the margin. Agreement between methods doesn't show that they're right.", "quantities": [{"quantity": "barrier for hopping, in the easiest direction, in eV", "methods_and_checks": ["Plane-wave PAW in the DFT code. Sites and paths were searched on a learned potential that was corrected to each member's first method, and were converged in every semilocal one, while any hybrid's values are single points. A barrier for hopping is the highest saddle on the lowest route that was found from the adatom's lowest site to a copy of it, less that site's energy. On flat faces, mostly of metals, r²SCAN+rVV10's barriers have a median error of 26% against 87 measurements, which misses our mark of 20%. No strained, capped, alloyed or partly covered metal was among them."], "members": [{"member": "Co", "r²SCAN+rVV10": 0.121, "PBEsol": 0.232, "RPBE": 0.166}, {"member": "Cu", "r²SCAN+rVV10": 0.105, "PBEsol": 0.108, "RPBE": 0.086}, {"member": "Mo", "r²SCAN+rVV10": 0.536, "PBEsol": 0.532, "RPBE": 0.5}, {"member": "Ru", "r²SCAN+rVV10": 0.198, "PBEsol": 0.265, "RPBE": 0.208}, {"member": "Rh", "r²SCAN+rVV10": 0.143, "PBEsol": 0.175, "RPBE": 0.152}, {"member": "W", "r²SCAN+rVV10": 0.58, "PBEsol": 0.57, "RPBE": 0.543}], "agreement": {"margin": 0.02, "all methods": {"on_each_member's_sign": {"agree": 6, "disagree": 0}, "on_each_pair's_order": {"agree": 13, "disagree": 1, "too_close_to_tell": 1}}, "PBEsol against r²SCAN+rVV10": {"on_each_member's_sign": {"agree": 6, "disagree": 0}, "on_each_pair's_order": {"agree": 13, "disagree": 1, "too_close_to_tell": 1}, "mean_difference": 0.0332, "mean_absolute_difference_as_percent_of_the_mean_size": 13.5, "mean_absolute_difference_in_changes_between_members_as_percent_of_their_mean_size": 23.0}, "RPBE against r²SCAN+rVV10": {"on_each_member's_sign": {"agree": 6, "disagree": 0}, "on_each_pair's_order": {"agree": 13, "disagree": 0, "too_close_to_tell": 2}, "mean_difference": -0.00467, "mean_absolute_difference_as_percent_of_the_mean_size": 9.3, "mean_absolute_difference_in_changes_between_members_as_percent_of_their_mean_size": 15.7}}}, {"quantity": "adsorption energy, in eV", "methods_and_checks": ["Plane-wave PAW in the DFT code. Sites and paths were searched on a learned potential that was corrected to each member's first method, and were converged in every semilocal one, while any hybrid's values are single points. An adsorption energy is from the clean slab and the free atom, and is negative where the atom binds. Against 26 measured adsorption energies of metal atoms, nearly all on metals, r²SCAN+rVV10's median error is 26% (0.53 eV; always guessing the measured median gives 15%), and it binds too strongly in 21. That misses our mark of 10%."], "members": [{"member": "Co", "r²SCAN+rVV10": -3.735, "PBEsol": -4.326, "RPBE": -3.103}, {"member": "Cu", "r²SCAN+rVV10": -3.406, "PBEsol": -3.387, "RPBE": -2.549}, {"member": "Mo", "r²SCAN+rVV10": -4.32, "PBEsol": -5.494, "RPBE": -4.117}, {"member": "Ru", "r²SCAN+rVV10": -4.559, "PBEsol": -5.29, "RPBE": -3.904}, {"member": "Rh", "r²SCAN+rVV10": -4.153, "PBEsol": -4.969, "RPBE": -3.651}, {"member": "W", "r²SCAN+rVV10": -6.156, "PBEsol": -7.09, "RPBE": -5.682}], "agreement": {"margin": 0.02, "all methods": {"on_each_member's_sign": {"agree": 6, "disagree": 0}, "on_each_pair's_order": {"agree": 14, "disagree": 1}}, "PBEsol against r²SCAN+rVV10": {"on_each_member's_sign": {"agree": 6, "disagree": 0}, "on_each_pair's_order": {"agree": 14, "disagree": 1}, "mean_difference": -0.705, "mean_absolute_difference_as_percent_of_the_mean_size": 16.2, "mean_absolute_difference_in_changes_between_members_as_percent_of_their_mean_size": 43.2}, "RPBE against r²SCAN+rVV10": {"on_each_member's_sign": {"agree": 6, "disagree": 0}, "on_each_pair's_order": {"agree": 14, "disagree": 1}, "mean_difference": 0.554, "mean_absolute_difference_as_percent_of_the_mean_size": 12.6, "mean_absolute_difference_in_changes_between_members_as_percent_of_their_mean_size": 24.1}}}]}